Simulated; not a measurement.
{"material": "amorphous Ge₄₉Te₃₂Se₁₉", "family": "infrared chalcogenide glasses", "design": {"base": "Ge", "second": "Te", "second_percent": 32, "third": "Se", "third_percent": 19, "fourth": null, "fourth_percent": 0}, "nominal_atomic_percent": {"Ge": 49.0, "Se": 19.0, "Te": 32.0}, "method": "One cell of this glass, which learned potentials quenched from the melt and DFT then relaxed. One cell's values scatter about the glass's. The melts were cooled under a load, which was chosen to bring six trial glasses near their measured densities. So fast a quench leaves more disorder than a real glass has, and the composition may really crystallise or unmix. VASP then calculated the cells in r²SCAN+rVV10 at one k-point, without spin. A cell counts as relaxed if no force is over 0.15 eV/Å. A learned potential proposes how the ions follow a strain or a field, and directions in which it slides are pinned. That can leave one cell's modulus a fifth too high. The moduli are Voigt's averages, an upper bound. Neighbours are counted within 0.4 Å of the sum of their covalent radii but not across four-membered rings, and their means are over the atoms. The mean bond length averages each kind of bond's median. The formation energy is from the elements' crystals and molecules, whose runs had their own cutoff and k-meshes, with no correction. The electrons' responses are plain r²SCAN's. The spectrum is of independent electrons on a finer mesh, with the empty bands raised by HSE06's shift. Tauc's line is fitted where α is 100,000 to 400,000 per cm. The index is at 1550 nm, from that spectrum alone. The index leaves out the defects' absorption, below the Tauc gap or under 0.25 eV in r²SCAN. A nearly gapless cell's index can be a fifth from the others'.", "check_against_measurements": {"summary": "Against measurements on chalcogenide films and glasses, this method's mean error, and its root-mean-square error in a change, were: density 3% low and 4% (32 cases, and 1 with no value); Young's modulus 14% low and 20% (32 cases); index 7% high and 11% (18 cases); dielectric constant κ 4% high and 24% (8 cases, and 2 with no value); Tauc gap 22% low and 29% (27 cases). Over amorphous materials of all sorts, they were 1% high and 2% for 50 bond lengths, and 1% high and 13% for 53 coordination numbers. Between like materials the Tauc gap did no better than predicting no change. There were too few cases to judge dielectric constant κ. No formation energy or thermal conductivity was compared.", "properties": {"density": {"bar": "met", "least_change_taken_as_resolved": "10%"}, "Young's modulus": {"bar": "missed, with an error in a change of 20%, against a bar of 13% and 44% for predicting no change", "least_change_taken_as_resolved": "22%"}, "refractive index": {"bar": "missed, with an error in a change of 11%, against a bar of 3.5% and 22% for predicting no change", "least_change_taken_as_resolved": "13%"}, "mean bond length": {"bar": "missed, with an error in a change of 2.7% among films, against a bar of 2% and 22% for predicting no change", "least_change_taken_as_resolved": "4%"}, "mean coordination number": {"bar": "missed, with an error in a change of 13% (15% among films), against a bar of 10% and 69% for predicting no change", "least_change_taken_as_resolved": "17%"}}, "failed": {"Tauc gap, between like materials": "an error in a change of 29%, against a bar of 9% and 24% for predicting no change"}}, "atoms_in_the_cell": {"Ge": 49, "Se": 19, "Te": 32}, "density_g_per_cm3": 5.23, "youngs_modulus_gpa": 32.084, "mean_coordination": 3.02, "mean_bond_length_angstrom": 2.609, "formation_energy_ev_per_atom": -0.008, "bulk_modulus_gpa": 22.328, "shear_modulus_gpa": 12.727, "failures": [], "structure_from_the_learned_potential": {"cubic_cell_side_angstrom": 14.261, "positions_angstrom": {"Ge": [[0.828, 3.874, 6.32], [8.831, 8.382, 9.7], [9.882, 2.748, 7.972], [6.567, 5.586, 7.912], [3.099, 5.874, 10.229], [8.36, 13.382, 6.141], [5.443, 1.813, 3.999], [11.803, 5.561, 5.193], [1.944, 14.219, 0.492], [0.214, 3.707, 2.422], [11.975, 12.468, 5.246], [8.972, 8.458, 0.536], [12.195, 4.287, 1.387], [4.39, 13.482, 9.255], [5.801, 10.103, 6.651], [2.843, 7.795, 6.82], [11.566, 2.174, 13.148], [12.901, 9.203, 5.913], [8.515, 6.189, 6.25], [0.322, 10.499, 1.593], [12.118, 10.482, 12.905], [4.645, 5.253, 12.032], [2.435, 8.039, 13.807], [13.823, 3.139, 8.386], [2.698, 10.407, 9.95], [8.541, 3.364, 2.59], [9.396, 11.686, 10.202], [2.513, 11.362, 12.234], [14.046, 13.722, 2.986], [0.16, 11.333, 13.433], [5.327, 4.234, 1.227], [0.543, 10.922, 6.445], [1.242, 4.328, 10.893], [9.215, 11.609, 7.662], [8.373, 10.726, 13.738], [6.512, 10.692, 2.882], [3.699, 5.845, 14.237], [13.714, 1.036, 12.271], [1.584, 6.131, 5.351], [6.806, 1.289, 0.235], [6.791, 6.052, 11.155], [4.088, 2.031, 8.113], [4.462, 9.103, 2.736], [2.995, 1.975, 13.127], [7.953, 1.055, 7.624], [7.621, 7.078, 3.435], [9.879, 4.496, 9.861], [10.456, 13.553, 11.463], [1.931, 8.058, 9.998]], "Se": [[3.886, 9.947, 13.584], [7.563, 10.805, 11.44], [6.227, 2.325, 6.528], [7.36, 4.105, 9.76], [11.585, 11.607, 7.444], [4.439, 1.89, 1.038], [13.882, 7.215, 4.502], [4.885, 10.99, 9.248], [8.306, 9.57, 6.96], [9.962, 6.475, 8.275], [6.05, 4.244, 3.556], [13.822, 13.61, 14.193], [6.239, 7.586, 9.335], [1.275, 1.429, 2.48], [13.275, 4.769, 10.052], [7.534, 1.021, 2.703], [4.779, 2.908, 11.646], [12.015, 1.619, 7.858], [12.685, 13.689, 10.747]], "Te": [[2.543, 1.962, 5.885], [0.842, 11.807, 8.905], [9.425, 3.761, 5.58], [10.499, 12.399, 13.892], [13.156, 3.179, 4.687], [11.844, 4.779, 13.16], [9.336, 1.591, 11.85], [8.876, 9.558, 3.181], [0.397, 8.076, 12.088], [2.431, 4.988, 3.093], [7.67, 3.965, 14.24], [8.983, 6.961, 12.094], [11.111, 1.898, 1.52], [2.091, 12.247, 2.521], [3.932, 4.884, 7.923], [6.586, 12.169, 0.719], [11.428, 9.943, 10.432], [10.78, 6.003, 2.741], [1.458, 1.93, 9.795], [6.055, 7.621, 1.054], [7.011, 14.136, 9.735], [0.03, 13.554, 5.756], [11.758, 8.509, 0.256], [10.075, 13.903, 4.263], [0.339, 7.657, 8.015], [5.461, 7.8, 4.921], [1.205, 8.071, 1.84], [1.415, 4.341, 13.577], [4.04, 13.494, 11.986], [12.435, 10.563, 3.396], [2.761, 10.128, 5.422], [6.144, 12.432, 5.022]]}}, "structure_relaxed_by_dft": {"cubic_cell_side_angstrom": 14.265, "positions_angstrom": {"Ge": [[0.817, 3.8, 6.363], [8.738, 8.417, 9.596], [9.883, 2.784, 8.039], [6.565, 5.571, 7.896], [3.034, 5.863, 10.262], [8.396, 13.425, 6.191], [5.441, 1.771, 4.044], [11.846, 5.555, 5.303], [1.895, 0.026, 0.471], [0.238, 3.813, 2.422], [12.026, 12.43, 5.251], [8.934, 8.526, 0.544], [12.166, 4.355, 1.409], [4.345, 13.489, 9.134], [5.707, 10.075, 6.689], [2.862, 7.812, 6.837], [11.583, 2.208, 13.15], [12.883, 9.087, 5.856], [8.46, 6.215, 6.211], [0.467, 10.578, 1.591], [12.142, 10.496, 12.982], [4.571, 5.207, 12.099], [2.43, 8.02, 13.615], [13.779, 2.985, 8.384], [2.589, 10.424, 10.001], [8.49, 3.432, 2.606], [9.45, 11.67, 10.248], [2.484, 11.47, 12.281], [14.108, 13.84, 3.029], [0.141, 11.454, 13.482], [5.357, 3.967, 1.016], [0.527, 10.841, 6.42], [1.215, 4.257, 10.904], [9.222, 11.65, 7.718], [8.334, 10.82, 13.774], [6.483, 10.788, 2.989], [3.6, 5.773, 0.093], [13.748, 1.087, 12.302], [1.611, 6.082, 5.424], [7.11, 1.036, 0.281], [6.722, 6.078, 11.194], [4.069, 2.066, 8.197], [4.455, 9.143, 2.684], [3.181, 1.716, 12.93], [7.943, 1.132, 7.617], [7.604, 7.116, 3.36], [9.866, 4.615, 9.87], [10.502, 13.577, 11.432], [1.837, 8.059, 10.056]], "Se": [[3.864, 10.023, 13.566], [7.53, 10.933, 11.478], [6.219, 2.39, 6.514], [7.386, 4.138, 9.754], [11.593, 11.568, 7.444], [4.642, 1.518, 0.845], [13.909, 7.119, 4.479], [4.772, 10.993, 9.263], [8.259, 9.622, 6.989], [9.94, 6.546, 8.227], [5.981, 4.151, 3.418], [13.745, 13.687, 0.034], [6.241, 7.599, 9.291], [1.345, 1.533, 2.462], [13.202, 4.543, 10.104], [7.622, 1.02, 2.791], [4.916, 2.908, 11.551], [11.943, 1.535, 7.762], [12.759, 13.704, 10.781]], "Te": [[2.562, 1.89, 5.92], [0.73, 11.771, 8.896], [9.408, 3.771, 5.613], [10.495, 12.457, 13.883], [13.145, 3.17, 4.65], [11.695, 4.846, 13.21], [9.386, 1.607, 11.794], [8.871, 9.603, 3.158], [0.197, 8.123, 12.068], [2.498, 4.983, 3.195], [7.814, 3.864, 14.219], [8.917, 7.02, 12.077], [11.139, 1.896, 1.517], [2.173, 12.405, 2.526], [3.928, 4.902, 7.932], [6.469, 12.224, 0.732], [11.388, 9.892, 10.551], [10.814, 6.069, 2.796], [1.497, 1.836, 9.762], [6.054, 7.599, 1.033], [6.943, 14.154, 9.687], [0.065, 13.541, 5.822], [11.802, 8.536, 0.349], [10.085, 13.792, 4.236], [0.325, 7.684, 7.991], [5.462, 7.791, 4.889], [1.403, 8.181, 1.772], [1.354, 4.308, 13.539], [4.234, 13.487, 11.919], [12.492, 10.552, 3.306], [2.75, 10.114, 5.344], [6.125, 12.505, 5.184]]}}, "run_times": ["melt and quench on a learned NEP in LAMMPS, and an anneal on PET-MAD-S 1.6, 6 runs (100 atoms): 1,117 to 1,456 s each on 4 vCPUs (AMD EPYC).", "r²SCAN+rVV10 relaxation in VASP, 6 runs (100 atoms): 702 to 1,091 s each on 16 vCPUs (AMD EPYC, Intel Xeon).", "r²SCAN response to a field in VASP, with no result, 3 runs: 96 to 152 s each on 16 vCPUs (AMD EPYC).", "r²SCAN+rVV10 elastic constants in VASP, 6 runs (100 atoms): 657 to 1,297 s each on 16 vCPUs (AMD EPYC, Intel Xeon).", "HSE06 levels in VASP, 4 runs (100 atoms): 190 to 298 s each on 16 vCPUs (AMD EPYC, Intel Xeon).", "r²SCAN optical spectrum in VASP, 4 runs (100 atoms): 353 to 760 s each on 16 vCPUs (AMD EPYC, Intel Xeon).", "r²SCAN response to a field in VASP (100 atoms): 2,771 s on 16 vCPUs (AMD EPYC).", "r²SCAN+rVV10 force constants in VASP (100 atoms): 625 s on 16 vCPUs (AMD EPYC)."]}